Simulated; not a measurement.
{"formula": "Tl2PaPuSe4", "space_group": "P2/m", "property": "band gap", "method": {"name": "HSE06, without phonons or spin–orbit coupling", "program": "dft", "known_error": "We have no test on such magnets, and in our tests on four magnetic dioxides of actinides HSE06 missed the measured gap by 0.3 eV on average."}, "notes": ["Whether the gap is direct is judged in the zone of the magnetic cell, which is twice as large as the crystal's primitive cell and folds its bands.", "Spin–orbit coupling, which is left out, may narrow or close this gap.", "In our tests on 202 insulators with thallium, it took 0.15 eV off the gap in the median, and up to 1.0.", "HSE06 with spin–orbit coupling isn't set up here for magnets.", "The remaining notes are on the crystal's structure and ground state.", "Few compounds of Pa have been made, so a missing competing phase is likelier than usual.", "A partly filled 5f shell has several states in r²SCAN, and a calculation can end in one that is up to 0.1 eV per atom above the lowest, with another gap and another ranking of the magnetic orders.", "The ground state's moments on protactinium and plutonium are the spins alone, without the orbital moments that spin–orbit coupling brings. The real moments on protactinium and plutonium, and their order, may be quite different, or they may vanish.", "r²SCAN puts the filled 5f levels of protactinium and plutonium too high and the empty ones too low, which can close a gap.", "r²SCAN+rVV10 can give a metal moments that are too large, or that the real one lacks, and can choose the wrong order."], "caution": "Some of these results are doubtful; see the notes after them.", "values": {"band_gap_eV": 0.3, "gap_type": "direct", "least_direct_gap_eV": 0.3, "band_gap_with_spin_orbit_eV": null}, "structure": {"cell": {"a": 7.272, "b": 4.184, "c": 8.139, "beta": 107.18}, "sites": [["Tl", "1a", 0, 0, 0], ["Tl", "1e", 0.5, 0.5, 0], ["Pa", "1f", 0, 0.5, 0.5], ["Pu", "1g", 0.5, 0, 0.5], ["Se", "2m", 0.2302, 0, 0.7101], ["Se", "2n", 0.2552, 0.5, 0.2886]], "relaxed_in": "r²SCAN+rVV10", "starting_structure": "a calculated one from the Alexandria database"}, "ground_state": {"method": "r²SCAN+rVV10", "program": "dft", "energy_above_hull_meV_per_atom": 53, "band_gap_eV": 0.0, "band_gap_with_spin_orbit_eV": 0.0, "magnetic_order": "antiferromagnetic", "kind_of_order_is_decided_in_this_method": false}, "notes_on_the_results": {"notes": ["HSE06's state is the lower of two that were found with the d or f orbitals filled differently, by 14 meV per atom.", "The remaining notes are on the crystal's structure and ground state.", "The magnetic order is undecided, since the lowest states are too close to rank with confidence."]}, "run_times": {"this_property": ["HSE06 single point with band energies, 3 runs (16 atoms, 40 k-points, spin-polarised): from 19 min to 2.4 h (both of those: bands at 9 k-points) on 32 vCPUs (Intel Xeon), summing to 3.2 h.", "PBEsol+U single point, 2 runs (16 atoms, 6 k-points, spin-polarised): 29 s to 1.8 min each on 4 vCPUs (Intel Xeon).", "PBEsol+U search for the lowest filling of the orbitals (16 atoms, 6 k-points, spin-polarised, light settings): 7.2 min on 4 vCPUs (Intel Xeon).", "Together these used 102 vCPU-hours."]}}